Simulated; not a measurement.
{"formula": "RbTl3(SeO4)2", "space_group": "P-3m1", "property": "electric field gradients and quadrupole couplings", "method": {"name": "r²SCAN", "program": "dft", "known_error": "In our tests on 74 crystals, 83 quadrupole couplings of various elements lay typically 10% from the measured ones, and within 25% four times in five, though small ones can be far off."}, "notes": ["The gradients are for atoms at rest. Vzz is the tensor's principal value of largest size. A coupling is the size of eQVzz/h, for the isotope's tabulated quadrupole moment Q (Stone, IAEA, INDC(NDS)-0833, 2021). A site's number counts its element's sites in the structure's order.", "Spin–orbit coupling is left out, which can move the gradients at and beside Tl. In our tests it moved some heavy elements' by next to nothing, and Bi's in Bi₂Se₃ by over half.", "We haven't compared a gradient at Tl1 and Tl2 with measurement, so the known error doesn't cover it.", "The remaining notes are on the crystal's structure and ground state.", "The gap in r²SCAN is typically 20 to 30% too narrow, by our tests.", "With spin–orbit coupling a gap in r²SCAN is usually too narrow, so it needn't be nearer the real one than the gap without."], "values": {"sites": {"Rb": {"Vzz_1e21_V_per_m2": -4.87, "asymmetry": 0.0, "Vzz_axis": "along c", "isotope": "87Rb", "quadrupole_coupling_size_MHz": 15.7, "highest_NQR_line_MHz": 7.85}, "Tl1": {"Vzz_1e21_V_per_m2": -6.33, "asymmetry": 0.0}, "Tl2": {"Vzz_1e21_V_per_m2": -7.58, "asymmetry": 0.0}, "Se": {"Vzz_1e21_V_per_m2": -0.062, "asymmetry": 0.0}, "O1": {"Vzz_1e21_V_per_m2": 18.1, "asymmetry": 0.0, "isotope": "17O", "quadrupole_coupling_size_MHz": 11.2, "highest_NQR_line_MHz": 3.36}, "O2": {"Vzz_1e21_V_per_m2": 16.4, "asymmetry": 0.07, "isotope": "17O", "quadrupole_coupling_size_MHz": 10.2, "highest_NQR_line_MHz": 3.05}}}, "structure": {"cell": {"a": 6.117, "c": 8.295}, "sites": [["Rb", "1a", 0, 0, 0], ["Tl", "1b", 0, 0, 0.5], ["Tl", "2d", "1/3", "2/3", 0.199], ["Se", "2d", "1/3", "2/3", 0.6929], ["O", "2d", "1/3", "2/3", 0.4948], ["O", "6i", 0.1869, 0.8131, 0.7616]], "relaxed_in": "r²SCAN", "starting_structure": "a calculated one from the Alexandria database"}, "ground_state": {"method": "r²SCAN", "program": "dft", "energy_above_hull_meV_per_atom": 10, "magnetic_order": "none"}, "run_times": {"this_property": ["r²SCAN single point with electric field gradients (14 atoms, 144 k-points): 14 s on 4 vCPUs (Intel Xeon)."]}}